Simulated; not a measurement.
{"formula": "HgCdZnF6", "space_group": "P-31c", "property": "relaxed structure and formation energy", "method": {"name": "r²SCAN", "program": "dft", "known_error": "On oxides and halides in our tests, it missed measured formation enthalpies by 0.07 eV per atom and volumes by 1% on average. Its competing phases and elements may have used any of our builds. Put on one zero, their energies agreed within 0.13 meV per atom in nine of ten, but about one magnetic run in fifty ended in another state."}, "notes": ["A learned potential took the relaxation's first steps, and DFT finished it. No distortion of lower symmetry was looked for, except any that an order of spins or orbitals brings, so the crystal may be unstable against one.", "The values with spin–orbit coupling rest on a further run, with no atom moved. All the others leave it out.", "The hull is built from a list of measured and predicted phases of these elements, in the same method. Most of those were relaxed by a learned potential and then loosely by DFT, which in a few left the potential's cell as it was.", "Our list of phases has no other structure of this formula, so none was compared.", "The gap of a halide in r²SCAN is typically 25 to 35% too narrow, by our tests.", "With spin–orbit coupling a gap in r²SCAN is usually too narrow, so it needn't be nearer the real one than the gap without."], "values": {"formation_energy_eV_per_atom": -2.181, "energy_above_hull_meV_per_atom": 53, "cohesive_energy_eV_per_atom": 3.1, "band_gap_eV": 2.6, "gap_is_direct": true, "least_direct_gap_eV": 2.6, "density_g_per_cm3": 6.51, "volume_Å3_per_atom": 13.95, "magnetic_order": "none", "formation_energy_with_spin_orbit_eV_per_atom": -2.172, "band_gap_with_spin_orbit_eV": 2.49, "least_direct_gap_with_spin_orbit_eV": 2.49, "dimensions_of_bonding": 3, "is_polar": false, "nearest_neighbours_Å": {"Zn–F": 2.03, "Cd–F": 2.25, "Hg–F": 2.31}, "neighbours": {"Hg": "6 F at 2.31 Å [HgF₆ octahedron, angles 77 to 99°]", "Cd": "6 F at 2.25 Å [CdF₆ octahedron, angles 85 to 95°]", "Zn": "6 F at 2.03 Å [ZnF₆ octahedron, angles 84 to 93°]", "F": "1 Zn at 2.03 Å, 1 Cd at 2.25 Å and 1 Hg at 2.31 Å"}, "shortest_distances_of_other_pairs_Å": {"Hg–Zn": 3.25, "Hg–Cd": 3.97, "Cd–Zn": 3.97}, "lowest_mixture_of_other_formulas": [{"formula": "CdF2", "space_group": "Fm-3m", "share_of_atoms": 0.333, "formation_energy_eV_per_atom": -2.495, "structure_is_from": "the Materials Project"}, {"formula": "HgF2", "space_group": "Fm-3m", "share_of_atoms": 0.333, "formation_energy_eV_per_atom": -1.614, "structure_is_from": "the Materials Project"}, {"formula": "ZnF2", "space_group": "P4_2/mnm", "share_of_atoms": 0.333, "formation_energy_eV_per_atom": -2.591, "structure_is_from": "the Materials Project"}], "energy_above_that_mixture_meV_per_atom": 53}, "structure": {"cell": {"a": 5.623, "c": 9.17}, "sites": [["Hg", "2c", "1/3", "2/3", 0.25], ["Cd", "2b", 0, 0, 0], ["Zn", "2d", "2/3", "1/3", 0.25], ["F", "12i", 0.0378, 0.3564, 0.6295]], "relaxed_in": "r²SCAN", "before_relaxation": {"source": "a calculated one from the Alexandria database", "space_group": "P-31c", "cell": {"a": 5.708, "c": 9.433}, "sites": [["Hg", "2c", "1/3", "2/3", 0.25], ["Cd", "2b", 0, 0, 0], ["Zn", "2d", "2/3", "1/3", 0.25], ["F", "12i", 0.0367, 0.3555, 0.6302]]}}, "notes_on_the_results": {"notes": ["Through its 6 F, Hg shares edges with 3 Zn, and corners with 6 Cd. Through its 6 F, Cd shares corners with 6 Hg and 6 Zn. Through its 6 F, Zn shares edges with 3 Hg, and corners with 6 Cd.", "The formation energy is relative to solid Hg, hcp Cd, hcp Zn and F₂ molecules.", "No moments survive from a start with parallel spins.", "The band gap is direct, at Γ."]}, "run_times": {"relaxation_and_ground_state": ["The learned potential PET-MAD, first guess at the structure, which DFT may not use (18 atoms): 8 s on 4 vCPUs (AMD EPYC).", "r²SCAN single point, 3 runs (18 atoms): from 12 s (24 k-points) to 30 s (196 k-points) on 4 vCPUs (Intel Xeon), summing to 66 s.", "r²SCAN relaxation (18 atoms, 48 k-points, 6 steps): 30 s on 4 vCPUs (Intel Xeon).", "r²SCAN single point with band energies (18 atoms, 48 k-points, bands at 51 k-points): 8 s on 16 vCPUs (Intel Xeon).", "r²SCAN single point with band energies (18 atoms, 48 k-points, bands at 3 k-points): 18 s on 4 vCPUs (Intel Xeon).", "r²SCAN+SOC single point with band energies, 2 runs (18 atoms, 24 k-points): 16 s (bands at 9 k-points) and 16 s (with a search for the band edges over many further k-points) on 16 vCPUs (Intel Xeon).", "Together these used 19 vCPU-minutes."]}}